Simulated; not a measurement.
{"step": "MoHCp(CO)3* → MoHCp(CO)2* + CO*", "covered_by": "(Cp)*, 3 in the cell, or 1.7 a nm²", "abbreviations": {"Cp": "cyclopentadienyl, C5H5"}, "face": "Mo(110)", "about": "Part of a network of reactions for the thermal atomic layer deposition of Mo on itself. The slab was cut from the crystal at rev-vdW-DF2's lattice (a = 3.149 Å), and is 6.7 Å thick, with its lowest 50% of atoms held. In rev-vdW-DF2's tests of this slab with Cl, CO and an adatom, a finer k-mesh than the energies' moved an energy of adsorption by up to 0.03 eV (1.5%), a wider cell (where the site was the same) by 0.02 eV (0.8%), and more held layers by 0.02 eV (0.9%), where the percentages are of those energies' mean size. ", "method": "Plane-wave PAW DFT in our DFT code. rev-vdW-DF2 made the structures and vibrations, from starts that learned potentials proposed, and r²SCAN+rVV10, optB88-vdW and RPBE are single points on those structures. optB88-vdW is close kin to rev-vdW-DF2, so their agreement shows little. RPBE has no dispersion, so it binds large fragments too weakly, to the slab and to each other. A star marks what is adsorbed. Energies are electronic, with no zero-point energy unless they say so. PET-MAD ran with D3 dispersion. The slab is Mo100, with its lowest 50 atoms held, in a cell of 1.75 nm² by 25 Å, with a dipole correction. Its k-mesh is 2×2 shifted for structures and 3×3 for energies, which are extrapolated from a Gaussian smearing of 0.2 eV. Each energy had a search for lower electronic states. rev-vdW-DF2's also tested for a magnet, and the other methods have spin only where it found one. In a bond or a structure the slab's atoms are marked (s) and the layer's (l), and z is from the slab's highest atom under the layer alone. Atoms count as bonded within 1.22 times the sum of their covalent radii plus 0.1 Å, and hollows of different stacking aren't told apart. Wavenumbers are with the slab held still, so by the reduced mass the stretch of a bond to one of its atoms is too low, by up to about half where that atom is much the lighter. The layer is held still too, so the stretch of a heavy atom's bond to one of its light atoms can be several times too low. The layer's copies are spectators, and whatever the equation names is added to them. Every structure has that same count, which stay whole on the slab but are arranged anew, and its energy is taken against the layer alone, as its own search arranged it, which needn't be the lowest way. What is added can squeeze the spectators into the rest of a small cell, which can cost more than on a wide face at this coverage. Only a metal atom that is added, bare or in a complex, may bond to spectators, and not if one of its ligands is their like. Any other bond to one counts as another species, and so as another step. Whether such a layer would form, or last at a process's temperature, isn't tested here. Each reactant and product is at its lowest found, in a cell of its own with the whole layer. But MoHCp(CO)3* was sought by landing the free molecule, so a lower form may lie behind a barrier. A path may pass through such a form, and the values still count from the given one.", "the_layer_alone_in_rev-vdW-DF2": {"copies_by_their_bonds": {"C to 1 Mo; C to 2 Mo (×4)": 3}}, "search": "The learned potential PET-MAD began 18 scans and 40 guesses with the bonds half made, tried tops in 80 further arrangements of the spectators, and refined the lowest. DFT tried 3 of its lowest paths, and a lower one may exist. Moves between sites, of the spectators too, are taken to be faster than the step.", "known_errors": ["Against 15 barriers of small molecules on Ru, Rh, Ir and NiAl, derived from measurements (three are those of functionals that match molecular beams, one of them RPBE), the mean absolute error was 0.41 eV (46% of the mean size) in rev-vdW-DF2, 0.50 (55%) in r²SCAN+rVV10, 0.35 (39%) in optB88-vdW and 0.16 (18%) in RPBE. On average rev-vdW-DF2 put the 7 from the gas 0.56 eV (77%) too low, the 5 splittings on the surface 0.29 eV (31%) too low and the 3 recombinations 0.28 eV (22%) too high. In rev-vdW-DF2, 29 differences between them of over 0.2 eV (0.87 on average) were 58% off, and 86% had the right sign. So rev-vdW-DF2 missed our pass mark (0.2 eV and 25%, with differences under 50% off and 85% right in sign). RPBE met it. Trends between faces are barely tested. No measured case had a halogen, a precursor or a large ligand, or was on Mo or a silicide.", "In all 26 whole reactions that were checked against tabulated enthalpies (of metal halides, carbonyls and RuO₄), all four methods put the way from the gaseous precursor to the film too far uphill, by a mean 1.6 to 1.9 eV a molecule (47% to 57% of the mean size). Their spread doesn't show this error, and how it's shared among the steps is unknown.", "That check is of clean faces. Among spectators only two values were checked, water's binding among O on Ru and CO's barrier to burning among O on Rh (with 0.44 of a layer, against the measured 0.5), and the mean absolute error was 0.18 eV (20% of the mean size) in rev-vdW-DF2, 0.33 (37%) in r²SCAN+rVV10, 0.18 (21%) in optB88-vdW and 0.27 (30%) in RPBE. These are too few for a pass.", "A lower arrangement may exist. A fragment that is no step's reactant has seldom had such a start.", "Of 161 random states and tops on covered faces, a search twice as long from another seed found one lower by over 0.1 eV for 29 (18%), by 1.12 eV at most, and only a higher one for 25. It found one for 1 of the 2 that had none.", "In 14 random cases with no spin in the narrower cells, VASP's r²SCAN+rVV10 gave the saddles' heights over their two ends within 0.008 eV of this program's on average (1.0% of their mean size), and 0.04 eV at worst."], "outcome": "The top is a saddle that was converged on DFT's forces, with a negative curvature along its mode. DFT relaxations from its two sides gave the structures before and after it. Those could stop at 0.05 eV/Å, so either may be a shelf and no true minimum. The Mo–C distance is already 3.00 Å in the minimum before this saddle, which is past what counts as a bond. ", "top_above_the_reactants_eV": {"covered": {"rev-vdW-DF2": 0.12, "r²SCAN+rVV10": 0.04, "optB88-vdW": 0.13, "RPBE": 0.11, "range": "0.09 eV, of values near zero (0.09 eV without RPBE)"}}, "top_above_the_free_molecule_eV": {"covered": {"rev-vdW-DF2": -5.51, "r²SCAN+rVV10": -6.16, "optB88-vdW": -5.3, "RPBE": -2.65, "range": "3.51 eV, 72% of their mean size (0.86 eV without RPBE)", "signs": "agree"}, "clean": {"rev-vdW-DF2": -5.45, "r²SCAN+rVV10": -5.97, "optB88-vdW": -5.22, "RPBE": -2.88}}, "rise_of_the_top_from_the_clean_face_eV": {"rev-vdW-DF2": -0.07, "r²SCAN+rVV10": -0.19, "optB88-vdW": -0.08, "RPBE": 0.23, "range": "0.42 eV, 295% of their mean size (0.12 eV without RPBE)", "signs": "differ, but only by RPBE's"}, "entrance": "PET-MAD pressed the molecule through the layer onto the slab and lifted it off in several ways, and DFT relaxed only the highest point of the lowest one or two, with the height of its centre held and springs that keep its bonds from stretching far, which can raise it. A point whose layer then moved by over 0.8 Å is passed over, so the easiest way in may be lower. It lay 4.8 Å from the slab, and at -0.34 eV against the free molecule in rev-vdW-DF2. So no clear barrier over the gas was seen, but the potential may hide one further in.", "rates": {"about": "By transition-state theory, at kT/h over the highest in free energy of the top and the two sides, with no tunnelling, diffusion or count of equivalent paths. Where two fragments meet, a constant is per site, and is to be multiplied by both coverages. The adsorbate's atoms vibrate harmonically on a rigid slab, with imaginary modes and those under 50 cm⁻¹ raised to that, which understates the entropy of what is loosely bound. They leave out the layer's own vibrations and the entropy of its arrangements. The products apart have no energy here, so no rise to them is counted.", "°C": [200, 300, 400], "forward": {"rev-vdW-DF2_zero_point_change_to_the_top_eV": -0.01, "rev-vdW-DF2_prefactor_over_the_top_at_300_°C_per_s": "9.3e+12", "log10_rate_constant_per_s": {"rev-vdW-DF2": [11.8, 12.1, 12.2], "r²SCAN+rVV10": [12.7, 12.8, 12.8], "optB88-vdW": [11.6, 11.9, 12.1], "RPBE": [11.9, 12.1, 12.2], "range": [1.1, 0.9, 0.7], "range_without_RPBE": [1.1, 0.9, 0.7]}}, "from_the_gas": {"about": "Of an ideal gas that is trapped at every collision, and then either leaves or takes this step, on 15 sites a nm². It assumes a free way to where the path begins, which may be a ready hole in the layer, so the real chance may be orders of magnitude lower.", "collisions_per_site_and_s_at_10_Pa": [5100.0, 4700.0, 4300.0], "log10_chance_per_collision_if_the_way_in_is_free": {"rev-vdW-DF2": [0.0, 0.0, 0.0], "r²SCAN+rVV10": [0.0, 0.0, 0.0], "optB88-vdW": [0.0, 0.0, 0.0], "RPBE": [0.0, 0.0, 0.0], "range": [0.0, 0.0, 0.0], "range_without_RPBE": [0.0, 0.0, 0.0]}}}, "in_rev-vdW-DF2": {"apart": {"MoHCp(CO)3*": "Mo to 3 Mo; C to 3 Mo (×2); O to 2 Mo (×2); C to 2 Mo; O to 1 Mo; H to 1 Mo"}, "along_the_path": {"before": {"eV_against_the_top_on_the_structures_mesh": -0.05, "parting_Mo1–C14_Å": 3.0, "bonded": "Mo to 3 Mo; C to 3 Mo (×3); O to 2 Mo (×2); H to 1 Mo"}, "top": {"eV_against_the_top_on_the_structures_mesh": 0.0, "parting_Mo1–C14_Å": 3.25, "bonded": "Mo to 3 Mo; C to 3 Mo (×3); O to 2 Mo (×2); O to 1 Mo; H to 1 Mo"}, "after": {"eV_against_the_top_on_the_structures_mesh": -0.33, "parting_Mo1–C14_Å": 3.63, "bonded": "Mo to 3 Mo; C to 3 Mo (×2); O to 2 Mo (×3); C to 4 Mo; H to 2 Mo"}}, "at_the_top": {"bonds_to_the_slab_Å": {"Mo1–Mo(s)": [2.79, 2.8, 2.94], "C12–Mo(s)": [2.19, 2.27, 2.45], "O13–Mo(s)": [2.19, 2.28], "C14–Mo(s)": [2.03, 2.19, 2.25], "O15–Mo(s)": [2.38], "C16–Mo(s)": [2.18, 2.2, 2.27], "O17–Mo(s)": [2.12, 2.34], "H18–Mo(s)": [1.92]}, "own_bonds_Å": {"Mo1–C2": 2.34, "Mo1–C4": 2.36, "C2–C4": 1.43, "Mo1–C6": 2.35, "C4–C6": 1.43, "Mo1–C8": 2.33, "C6–C8": 1.42, "Mo1–C10": 2.33, "C2–C10": 1.43, "C8–C10": 1.43, "Mo1–C12": 1.98, "C12–O13": 1.34, "C14–O15": 1.27, "Mo1–C16": 2.07, "C16–O17": 1.38, "Mo1–H18": 1.85}, "bader_charge_e": -3.21, "bader_charges_e": {"Mo1": 1.21, "C2": -0.11, "C4": -0.13, "C6": -0.13, "C8": -0.12, "C10": -0.12, "C12": -0.18, "O13": -1.11, "C14": 0.05, "O15": -1.12, "C16": -0.34, "O17": -1.08}, "work_function_eV": {"the_layer_alone": 3.71, "with_it": 3.64}, "wavenumbers_cm-1": "40i 39 60 65 103 141 146 183 210 221 225 291 317 326 332 343 349 378 405 447 466 505 510 555 588 592 606 783 793 814 820 823 885 889 985 994 998 1045 1046 1107 1130 1162 1243 1290 1311 1347 1348 1411 1413 3133 3136 3147 3149 3158", "to_the_nearest_spectators_Å": ["O17–H(l) 2.31", "C14–C(l) 3.05", "O13–H(l) 3.21"], "structure_Å": "Mo1 0.00 0.00 2.27; C2 1.16 0.68 4.18; H3 2.04 1.31 4.08; C4 -0.18 1.13 4.34; H5 -0.52 2.16 4.36; C6 -1.02 -0.02 4.39; H7 -2.10 -0.02 4.48; C8 -0.20 -1.18 4.27; H9 -0.54 -2.21 4.26; C10 1.16 -0.75 4.14; H11 2.02 -1.39 4.01; C12 0.13 -1.79 1.42; O13 0.48 -3.06 1.68; C14 -1.09 2.90 1.29; O15 -2.13 2.91 2.03; C16 1.67 0.78 1.33; O17 3.02 0.75 1.65; H18 -1.74 0.28 1.71; Mo(s) -1.58 -0.67 0.06; Mo(s) 1.15 -0.70 -0.18; Mo(s) 0.29 1.99 0.12; Mo(s) -0.72 -3.20 -0.15; Mo(s) 2.00 -3.26 0.00; Mo(s) -2.49 1.99 -0.13; Mo(s) -0.63 4.63 -0.07; Mo(s) 2.99 1.98 -0.09; Mo(s) 3.85 -0.64 -0.05; H(l) 5.18 1.08 2.40; C(l) -0.83 5.87 1.94; H(l) -1.89 -4.99 2.67"}}, "doubts": ["Some of these results are doubtful; see the notes after them."], "notes_on_the_results": {"doubts": ["In rev-vdW-DF2 1 of 5 starts of MoHCp(CO)3* didn't stay as they were. The lowest of those became MoCp(CO)3* + H*, 1.11 eV below the given state, which may be short-lived.", "On PET-MAD 13 of 56 starts of MoHCp(CO)3* broke up, so it may split where it reaches the slab, as most of those starts put it in a ready hole in the layer. Its state is only the lowest that stayed whole."]}, "run_times": ["a search for a fragment's layers with the learned potential PET-MAD (190 atoms): 2,971 s on 16 vCPUs (AMD EPYC).", "anneals by molecular dynamics, and relaxations with a learned potential, and not DFT (130 atoms): 124 s on one shared H100.", "relaxations with a learned potential, and not DFT (130 atoms): 2 s on one shared H100.", "rev-vdW-DF2 relaxation of a slab in our DFT code, 4 runs (130 atoms): 155 to 189 s each on 16 vCPUs (AMD EPYC).", "rev-vdW-DF2 single point on a slab in our DFT code, with a search for lower electronic states, 2 runs (130 atoms): 88 to 773 s each on 16 vCPUs (AMD EPYC).", "a search for a fragment's poses with the learned potential PET-MAD (118 atoms): 1,747 s on 16 vCPUs (AMD EPYC).", "a search for a step's saddles with the learned potential PET-MAD, 2 runs (118 to 148 atoms): 1,671 to 3,658 s each on 16 vCPUs (AMD EPYC, Intel Xeon).", "a search for a fragment's poses among spectators with the learned potential PET-MAD (148 atoms): 2,162 s on 16 vCPUs (Intel Xeon).", "rev-vdW-DF2 search for a saddle and its ends in our DFT code, with the learned potential PET-MAD choosing the steps, 3 runs (148 atoms): 1,245 to 7,125 s each on 16 vCPUs (AMD EPYC, Intel Xeon).", "r²SCAN+rVV10 single point on a slab in our DFT code, with a search for lower electronic states, 2 runs (130 to 148 atoms): 260 to 392 s each on 16 vCPUs (AMD EPYC).", "optB88-vdW single point on a slab in our DFT code, with a search for lower electronic states, 2 runs (130 to 148 atoms): 120 to 157 s each on 16 vCPUs (AMD EPYC).", "RPBE single point on a slab in our DFT code, with a search for lower electronic states, 2 runs (130 to 148 atoms): 71 to 159 s each on 16 vCPUs (AMD EPYC).", "a run of our DFT code that needed more memory (148 atoms): 377 s on 16 vCPUs (AMD EPYC).", "rev-vdW-DF2 single point on a slab in our DFT code, with a search for lower electronic states (148 atoms): 251 s on 32 vCPUs (AMD EPYC).", "rev-vdW-DF2 force constants of an adsorbate by finite differences in our DFT code, 3 runs (148 atoms): 1,344 to 1,871 s each on 16 vCPUs (AMD EPYC, Intel Xeon)."]}